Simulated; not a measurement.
{"formula": "BiO(IO3)", "space_group": "Pca2_1", "property": "point defect", "of": {"defect": "interstitial O"}, "method": {"name": "DD-RSH-CAM supercell at one k-point, with the atoms held where r²SCAN+rVV10 left them after a search in PBEsol, and corrected for its size", "program": "VASP 6.6.1, with our DFT code for the band gap and the permittivities, and pydefect 0.10.1 for the correction"}, "notes": ["Charges from +2 to −2 were calculated, in a supercell of 96 atoms whose images lie 11.4 Å apart. There, at one mean-value k-point, away from Γ, VASP relaxed 16 defect structures with PBEsol, and then, with r²SCAN+rVV10, the best at each charge that the defect held. A relaxation stops, often at its first step in the second functional, once it is predicted to gain under 4 meV more in the first or 8 meV in the second, and that gain is counted. One that runs out of steps may have up to 50 meV left. The size correction (after Kumagai and Oba) uses a static permittivity of 17 to 41 by axis.", "Each charge's spin was chosen at a k-point that splits degenerate levels, and in PBEsol unless another came close there, so a higher one may be the true one. Only its likeliest places were calculated, so a lower one may have been missed. Only the nearest neighbours are listed, so longer bonds may be left out.", "In our tests on nine oxides of Zn, Cd or main-group metals, DD-RSH-CAM's gap was always wider than the measured one, by 0.7 eV on average. So this gap may be too wide, and levels may lie nearer one edge or both than is given.", "The remaining notes are on the crystal's structure and ground state.", "Without spin–orbit coupling, a wide gap in r²SCAN+rVV10 of an oxide of Bi is typically within about 10% of the measured edge of absorption.", "With spin–orbit coupling a gap in r²SCAN+rVV10 is usually too narrow, so it needn't be nearer the real one than the gap without."], "caution": "Some of these results are doubtful; see the notes after them.", "values": {"host_band_gap_eV": 4.23, "stable_charges": [2, 1, 0, -2], "transition_levels": [{"charges": "+2/+1", "above_valence_band_eV": 0.81, "below_conduction_band_eV": 3.42}, {"charges": "+1/0", "above_valence_band_eV": 1.67, "below_conduction_band_eV": 2.55}, {"charges": "0/-2", "above_valence_band_eV": 2.38, "below_conduction_band_eV": 1.85}]}, "structure": {"cell": {"a": 5.621, "b": 11.016, "c": 5.702}, "sites": [["Bi", "4a", 0.016, 0.1102, 0], ["I", "4a", 0.0021, 0.368, 0.4776], ["O", "4a", 0.1177, 0.2189, 0.3859], ["O", "4a", 0.1531, 0.7017, 0.227], ["O", "4a", 0.2398, 0.001, 0.7359], ["O", "4a", 0.2418, 0.4315, 0.1342]], "relaxed_in": "r²SCAN+rVV10", "starting_structure": "a measured one from the Crystallography Open Database"}, "ground_state": {"method": "r²SCAN+rVV10", "program": "our DFT code", "energy_above_hull_meV_per_atom": 0, "magnetic_order": "none"}, "notes_on_the_results": {"notes": ["VASP then ran DD-RSH-CAM on five of the defect's structures and on the perfect cell, with the atoms held. Those are the states that were stable in r²SCAN or might become so, and the hybrid hasn't tested any other charge. The valence-band top is the perfect cell's highest level, moved by r²SCAN's step from its k-point to the true top, and the gap of 4.2 eV is DD-RSH-CAM's by our DFT code. These values leave out spin–orbit coupling, which narrows the ground state's gap by 0.23 eV. DD-RSH-CAM's share of exact exchange falls from 100% at short range to 19% at long range, which is the inverse of the crystal's electronic permittivity, and is half way between at 0.4 Å.", "As the Fermi level rises through the gap, the defect's charge goes from +2 to +1, then 0, then −2. (+2/+1) lies 0.81 eV above the valence-band top and 3.42 eV below the conduction-band bottom. (+1/0) lies 1.67 eV above the valence-band top and 2.55 eV below the conduction-band bottom. (0/−2) lies 2.38 eV above the valence-band top and 1.85 eV below the conduction-band bottom. It takes more than one electron at once (negative U), and there the charge −1 lies 0.21 eV higher.", "Counting from the valence-band top, the study from r²SCAN+rVV10's energies, in HSE06's gap of 3.5 eV, has (+2/+1) at 0.83 eV; (+1/0) at 1.13 eV; (0/−2) at 1.67 eV. That puts (+2/+1) 2.71 eV, (+1/0) 2.41 eV and (0/−2) 1.88 eV below HSE06's conduction-band bottom.", "At a charge of −2, it has 1 I at 1.94 Å and 1 Bi at 2.30 Å, and one O atom has moved 1.3 Å away from it. At a charge of 0, it has 1 O at 1.44 Å. At a charge of +1, with one unpaired electron and 75% of the atoms' spin on two O, it has 1 O at 1.38 Å. At a charge of +2, it has 1 O at 1.38 Å.", "At a charge of +1, DD-RSH-CAM leaves a force of 3.1 eV/Å, net of any in the perfect cell, on an atom, so that state might gain up to some tenths of an eV by relaxing."], "on_the_method": {"known_error": "This sort of defect wasn't checked systematically, but donors' levels deeper than 0.1 eV were 0.4 eV from measured ones on average, and anion vacancies' 0.2 eV."}}, "run_times": {"this_property": ["Our DFT code, r²SCAN DFPT permittivity and Born charges with their ground state (24 atoms, 24 k-points, further k-points of its own for the field's response): 59 s on 16 vCPUs (Intel Xeon).", "Our DFT code, RPA@r²SCAN dielectric matrix at one q-point with its ground state (24 atoms, 2 k-points, 1,473 empty bands, 150 eV screening cutoff): 29 s on 16 vCPUs (AMD EPYC).", "Our DFT code, DD-RSH-CAM single point (24 atoms, 24 k-points): 98 s on 16 vCPUs (AMD EPYC).", "Our DFT code, DD-RSH-CAM's screened stand-in single point with band energies (24 atoms, 24 k-points, bands at 4 k-points): 4.0 min on 16 vCPUs (Intel Xeon).", "Our DFT code, r²SCAN single point (24 atoms, 24 k-points): 15 s on 4 vCPUs (AMD EPYC).", "Our DFT code, r²SCAN single point (24 atoms, 120 k-points): 10 s on 16 vCPUs (AMD EPYC).", "Our DFT code, r²SCAN single point with band energies, 3 runs (24 atoms, 24 k-points): from 13 s (bands at 48 k-points) to 21 s (bands at 61 k-points) on 16 vCPUs, summing to 54 s.", "Our DFT code, HSE06 single point with band energies (24 atoms, 24 k-points, bands at 4 k-points): 2.8 min on 16 vCPUs (AMD EPYC).", "Our DFT code, r²SCAN single point with band energies (24 atoms, 75 k-points, bands at 4 k-points): 31 s on 4 vCPUs (AMD EPYC).", "Our DFT code, r²SCAN DFPT Γ-point phonons, permittivity and Born charges with their ground state (24 atoms, 24 k-points, further k-points of its own for the field's response): 1.8 min on 16 vCPUs (AMD EPYC).", "Our DFT code, r²SCAN DFPT Γ-point phonons with their ground state (24 atoms, 100 k-points): 3.3 min on 16 vCPUs (AMD EPYC).", "pydefect, finite-size charge corrections, 19 runs: 2 to 3 s each on 4 vCPUs (Intel Xeon), summing to 41 s.", "Its runs, timed or not, include those on the perfect crystal, and the semilocal search for the defect's structures."]}}